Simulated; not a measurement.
{"formula": "La2SiO5", "space_group": "P2_1/c", "property": "point defect", "of": {"defect": "interstitial O"}, "method": {"name": "r²SCAN supercell at one k-point, searched from several starting structures in PBEsol, relaxed in VASP, given its energies by single points in our DFT code, corrected for its size, and set against HSE06's band edges", "program": "VASP 6.6.1 for the supercells' structures, with our DFT code for their energies, our DFT code for the band edges and the permittivity, and pydefect 0.10.1 for the correction", "known_error": "This sort of defect wasn't checked systematically, but donors' levels deeper than 0.1 eV were 0.4 eV from measured ones on average, and anion vacancies' 0.6 eV; formation energies were 0.5 eV off for Schottky and Frenkel pairs, nearly all in halides, and a like calculation of neutral oxygen vacancies was 0.8 eV off. All those tests but the oxygen vacancies' had VASP's energies for the supercells, and not our DFT code's. The cells weren't relaxed again in our DFT code, which would usually change the energies only slightly. A capture's relaxation and emission peak are more sensitive to that."}, "notes": ["Charges from +2 to −2 were calculated, in a supercell of 64 atoms whose images lie 9.7 Å apart. There, at one mean-value k-point, away from Γ, VASP relaxed 17 defect structures with PBEsol, and then, with r²SCAN, the best at each charge that the defect held. A relaxation stops, often at its first step in the second functional, once it is predicted to gain under 4 meV more in the first or 8 meV in the second, and that gain is counted. One that runs out of steps may have up to 50 meV left. The size correction (after Kumagai and Oba) uses a static permittivity of 13.3 to 15.9 by axis.", "The remaining notes are on the crystal's structure and ground state.", "The gap in r²SCAN is typically 20 to 30% too narrow, by our tests."], "caution": "Some of these results are doubtful; see the notes after them.", "values": {"host_band_gap_eV": 6.24, "stable_charges": [2, 1, 0, -2], "transition_levels": [{"charges": "+2/+1", "above_valence_band_eV": 0.31, "below_conduction_band_eV": 5.93}, {"charges": "+1/0", "above_valence_band_eV": 1.05, "below_conduction_band_eV": 5.18}, {"charges": "0/-2", "above_valence_band_eV": 2.99, "below_conduction_band_eV": 3.24}], "formation_energy_with_fermi_level_at_valence_band_top_eV": {"+2": 0.47, "+1": 0.78, "0": 1.83, "-1": 5.04, "-2": 7.82}, "formation_energy_with_fermi_level_in_mid_gap_eV": 1.59, "growth_for_these_energies": {"favours_the_defect": "most", "chemical_potentials_from_elements_at_0_K_eV": {"O": -1.1}, "in_equilibrium_with": ["O₂ gas at 1000 K and 1 bar"]}, "opposite_growth": {"chemical_potentials_from_elements_at_0_K_eV": {"O": -5.07}, "in_equilibrium_with": ["solid La₄SiO₈ (structure by analogy)", "solid La₆Si₁₁ (structure by analogy)"], "adds_to_formation_energy_eV": 3.97}, "unpaired_electrons": {"+2": 0, "+1": 1, "0": 0, "-2": 0}, "capture_of_a_carrier": {"charge_before": -1, "captures": "hole", "zero_phonon_line_eV": 3.21, "relaxation_energy_eV": 2.43, "mean_phonon_energy_meV": 34, "huang_rhys_factor": 71.9, "classical_barrier_to_nonradiative_capture_eV": 0.06, "emission_peak_if_radiative_eV": null, "emission_width_at_300_K_eV": null}}, "structure": {"cell": {"a": 9.307, "b": 7.591, "c": 7.023, "beta": 108.86}, "sites": [["La", "4e", 0.0106, 0.125, 0.233], ["La", "4e", 0.3895, 0.1566, 0.0947], ["Si", "4e", 0.299, 0.5755, 0.0421], ["O", "4e", 0.112, 0.1269, 0.9531], ["O", "4e", 0.1207, 0.6313, 0.9944], ["O", "4e", 0.2916, 0.0725, 0.3674], ["O", "4e", 0.3656, 0.0372, 0.7515], ["O", "4e", 0.4087, 0.7412, 0.0529]], "relaxed_in": "r²SCAN", "starting_structure": "a calculated one from the Materials Project"}, "ground_state": {"method": "r²SCAN", "program": "our DFT code", "energy_above_hull_meV_per_atom": 0, "magnetic_order": "none"}, "notes_on_the_results": {"notes": ["Aligned by the mean electrostatic potential, HSE06's valence-band top lies 0.71 eV below r²SCAN's, and its conduction-band bottom 0.40 eV above r²SCAN's, whose gap is 5.13 eV with the supercell's settings. Unless it is said below, a deep level stays put while those edges move, so its depth changes by that edge's shift.", "The formation energies and levels are from single points in our DFT code with r²SCAN, at the same k-point, on the structures that VASP relaxed: the perfect cell's and the defect's at charges of +2, +1, 0, −1 and −2. The elements' energies are our DFT code's too, as the chemical potentials are. The structures, the spins, the orbitals that decide which states count and the relaxation that follows a capture are VASP's. So are r²SCAN's own gap and band edges above, and the energy by which the perfect crystal traps a carrier, which therefore compares only roughly with the energies here.", "The level (0/−2) takes more than one electron at once (negative U), and there the charge −1 lies 0.21 eV higher.", "At a charge of −2, it has 3 La at 2.28 to 2.41 Å, 5 O at 2.47 to 2.66 Å and 1 Si at 2.70 Å. At a charge of 0, it has 1 O at 1.48 Å. At a charge of +1, with one unpaired electron and 81% of the atoms' spin on two O, it has 1 O at 1.36 Å. At a charge of +2, it has 2 O at 1.47 to 1.50 Å.", "From its element at 0 K, whatever else that would form, it costs 1.10 eV less.", "At a charge of −1 the defect can capture a hole from the valence-band top, which frees 3.21 eV. The atoms then move, by 4.5 amu^½ Å in mass-weighted distance, and give 2.43 eV to phonons, so the emission peaks at 0.78 eV. Of that relaxation, 0.36 eV is the correction for the cell's size, mostly for the ions' polarisation beyond it. The motion and its forces are only those within the cell. By the forces that set off that motion, the phonons' mean energy is 34 meV, and so the Huang–Rhys factor is 72. That makes the band 0.67 eV wide at half its height in the cold, and 0.89 eV at 300 K. The two states' parabolas cross 0.06 eV up, which is the classical barrier to capture without light. Any error in HSE06's gap passes into these energies. This capture is at the level (0/−1), 3.21 eV above the valence-band top and 3.03 eV below the conduction-band bottom. That isn't among the levels above, since the state at a charge of −1 misses being stable by 0.21 eV where it comes nearest. In that state, with one unpaired electron and 85% of the atoms' spin on two O, it has 2 O at 2.03 to 2.37 Å and 3 La at 2.43 Å. Stiff modes rule the phonons' mean energy, so the Huang–Rhys factor is a lower bound. By these energies so much of what the capture frees goes to phonons that it would hardly give light, so its peak and width are only for information. The hole is taken from its band's edge, though by this method it first traps itself in this crystal, by 0.65 eV, which would lower the zero-phonon line by as much. In our tests in GaN, this method's emission peaks were 0.15 to 0.9 eV too low.", "Much of the conduction-band bottom lies on La, whose 4f levels r²SCAN misplaces, so the defect's levels are less sure than usual.", "O₂ is taken as no richer than at 1000 K and 1 bar, and all else is at 0 K. With the Fermi level less than 2.32 eV below the conduction-band bottom its energy is below zero, so it would form until it had pushed the Fermi level back.", "The level (+2/+1) lies inside r²SCAN's own valence band, and would leave the gap if it moved with that edge to HSE06's. By this method, the last hole at a charge of +2 is bound hardly more deeply, if at all, than one that traps itself in the perfect crystal, which gains 0.65 eV with its self-interaction avoided. So it may belong or pass to the host, and that charge may not be stable. Each charge's spin was chosen in PBEsol, at a k-point that splits degenerate levels, so a higher one may be the true one. Only its likeliest places were calculated, so a lower one may have been missed. Only the nearest neighbours are listed, so longer bonds may be left out. HSE06 often makes so wide a gap too narrow, by a few tenths of an eV or, in the widest, by over 2 eV, so levels may lie further from one edge or both than is given, and one just inside the true gap may be missed. The edges' error also passes into the formation energies of charged states, and of those with a shallow or localised carrier.", "The remaining notes are on the crystal's structure and ground state.", "Learned potentials relaxed some other structures of this formula and put them higher, and DFT didn't calculate them, so one may still be lower."]}, "run_times": {"this_property": ["Our DFT code, r²SCAN single point, 7 runs: from 11 s (32 atoms, 24 k-points) to 27 s (65 atoms, 1 k-point, spin-polarised, charged cell) on 4 vCPUs, summing to 2.4 min.", "Our DFT code, HSE06 single point with band energies (32 atoms, 12 k-points, bands at 4 k-points): 3.3 min on 16 vCPUs (AMD EPYC).", "Our DFT code, r²SCAN single point with band energies (32 atoms, 54 k-points, bands at 4 k-points): 13 s on 16 vCPUs (Intel Xeon).", "Our DFT code, r²SCAN DFPT Γ-point phonons, permittivity and Born charges with their ground state (32 atoms, 24 k-points, further k-points of its own for the field's response): 65 s on 16 vCPUs (AMD EPYC).", "pydefect, finite-size charge corrections, 17 runs: 2 to 3 s each on 4 vCPUs, summing to 45 s.", "Its runs, timed or not, include those on the perfect crystal, and any on an element, but not those behind its hull of competing phases."]}}